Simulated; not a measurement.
{"step": "CH3CH(CH3)NCCH2* → CH3CH(CH3)N* + CH2C*", "face": "NiAl(110)", "about": "Part of a network of reactions for the thermal atomic layer deposition of NiAl on itself. The slab was cut from the crystal at rev-vdW-DF2's lattice (a = 2.881 Å), and is 6.2 Å thick, with its lowest 50% of atoms held and Al and Ni outermost. In rev-vdW-DF2 it had the lowest surface energy of 8 endings of 5 low-index faces that aren't polar, each in its smallest cell, at chemical potentials midway between those of the film's equilibria with its two neighbouring solids. In rev-vdW-DF2's tests of this slab with Cl, CO and an adatom, a finer k-mesh than the energies' moved an energy of adsorption by up to 0.02 eV (1.2%), a wider cell (where the site was the same) by 0.01 eV (1.1%), and more held layers by 0.04 eV (2.9%), where the percentages are of those energies' mean size.", "method": "Plane-wave PAW DFT in our DFT code. rev-vdW-DF2 made the structures and vibrations, from starts that learned potentials proposed, and r²SCAN+rVV10, optB88-vdW and RPBE are single points on those structures. optB88-vdW is close kin to rev-vdW-DF2, so their agreement shows little, and RPBE has no dispersion, so it binds large fragments too weakly. A star marks what is adsorbed. Each fragment is alone in its cell on a clean face, where a film that grows is crowded and rough. Energies are electronic, with no zero-point energy unless they say so. The slab is Al32Ni32, with its lowest 32 atoms held, in a cell of 0.94 nm² by 25 Å, with a dipole correction. Its k-mesh is 2×2 shifted for structures and 3×3 for energies, which are extrapolated from a Gaussian smearing of 0.2 eV. Each energy had a search for lower electronic states. rev-vdW-DF2's also tested for a magnet, and the other methods have spin only where it found one. Wavenumbers are with the slab held still, so by the reduced mass the stretch of a bond to one of its atoms is too low, by up to about half where that atom is much the lighter. Reactants and products are each at their lowest found, and apart, from runs that aren't among those timed here. Free molecules and solids were relaxed in rev-vdW-DF2 too, in cells and meshes of their own, and each method has one cutoff for them and the slab. Atoms count as bonded within 1.22 times the sum of their covalent radii plus 0.1 Å, and hollows of different stacking aren't told apart.", "search": "The learned potential PET-MAD began 18 scans and 40 guesses with the bonds half made, and refined the lowest, which it also tried at 24 other places. Another learned potential climbed from 32 copies of the lowest tops. DFT tried 4 of the lowest paths, and a lower one may exist. Moves between sites and conformers are taken to be faster than the step. One calculator jumped between all these structures, which is the likely cause of any warning on its trajectory's energy.", "known_errors": ["Against 15 barriers of small molecules on Ru, Rh, Ir and NiAl, derived from measurements (three are those of functionals that match molecular beams, one of them RPBE), the mean absolute error was 0.41 eV (46% of the mean size) in rev-vdW-DF2, 0.50 (55%) in r²SCAN+rVV10, 0.35 (39%) in optB88-vdW and 0.16 (18%) in RPBE. On average rev-vdW-DF2 put the 7 from the gas 0.56 eV (77%) too low, the 5 splittings on the surface 0.29 eV (31%) too low and the 3 recombinations 0.28 eV (22%) too high. In rev-vdW-DF2, 29 differences between them of over 0.2 eV (0.87 on average) were 58% off, and 86% had the right sign. So rev-vdW-DF2 missed our pass mark (0.2 eV and 25%, with differences under 50% off and 85% right in sign). RPBE met it. Trends between faces are barely tested. No measured case had a halogen, a precursor or a large ligand, or was on Mo or a silicide.", "A random 162 steps were searched again on PET-MAD alone, about three times as hard and from another seed. In rev-vdW-DF2 its top was over 0.1 eV lower (about 14% of a typical barrier) in 24, and that much higher in 11. Only 10 of the lower ones were converged saddles that lead to the products, and those were at most 0.5 eV lower.", "As a test of the program alone, VASP made r²SCAN+rVV10 single points on the same structures for 1099 steps of smaller fragments without spin. Its barriers differed from our DFT code's by a mean 0.004 eV (0.6% of their mean size), and by at most 0.03."], "outcome": "The top is a saddle that was converged on DFT's forces, with a negative curvature along its mode. DFT relaxations from its two sides gave the structures before and after it. Those could stop at 0.05 eV/Å, so either may be a shelf and no true minimum.", "top_above_the_reactants_eV": {"rev-vdW-DF2": 1.01, "r²SCAN+rVV10": 1.01, "optB88-vdW": 1.05, "RPBE": 1.17, "range": "0.16 eV, 15% of their mean size (0.04 eV without RPBE)"}, "top_above_the_free_molecule_eV": {"rev-vdW-DF2": -0.84, "r²SCAN+rVV10": -1.12, "optB88-vdW": -0.82, "RPBE": 0.78, "range": "1.90 eV, 213% of their mean size (0.30 eV without RPBE)", "signs": "differ, but only by RPBE's"}, "reaction_energy_eV": {"rev-vdW-DF2": -0.18, "r²SCAN+rVV10": -0.26, "optB88-vdW": -0.22, "RPBE": -0.21, "range": "0.08 eV, 37% of their mean size (0.08 eV without RPBE)", "signs": "agree"}, "rates": {"about": "By transition-state theory, at kT/h over the highest in free energy of the top and the two sides, with no tunnelling, diffusion or count of equivalent paths. Where two fragments meet, a constant is per site, and is to be multiplied by both coverages. The adsorbate's atoms vibrate harmonically on a rigid slab, with imaginary modes and those under 50 cm⁻¹ raised to that, which understates the entropy of what is loosely bound.", "°C": [200, 300, 400], "forward": {"rev-vdW-DF2_zero_point_change_to_the_top_eV": -0.07, "rev-vdW-DF2_prefactor_over_the_top_at_300_°C_per_s": "5.5e+12", "log10_rate_constant_per_s": {"rev-vdW-DF2": [2.6, 4.4, 5.7], "r²SCAN+rVV10": [2.7, 4.5, 5.7], "optB88-vdW": [2.3, 4.1, 5.4], "RPBE": [0.9, 3.0, 4.5], "range": [1.8, 1.5, 1.2], "range_without_RPBE": [0.4, 0.4, 0.3]}}, "backward": {"rev-vdW-DF2_zero_point_change_to_the_top_eV": 0.0, "rev-vdW-DF2_prefactor_over_the_top_at_300_°C_per_s": "1.8e+12", "log10_rate_constant_per_s": {"rev-vdW-DF2": [-0.5, 1.7, 3.3], "r²SCAN+rVV10": [-1.3, 1.1, 2.8], "optB88-vdW": [-1.2, 1.1, 2.8], "RPBE": [-2.4, 0.2, 2.0], "range": [1.9, 1.5, 1.3], "range_without_RPBE": [0.8, 0.6, 0.5]}}, "from_the_gas": {"about": "Of an ideal gas that is trapped at every collision, and then either leaves or takes this step, on 15 sites a nm².", "collisions_per_site_and_s_at_10_Pa": [8900.0, 8000.0, 7400.0], "log10_chance_per_collision": {"rev-vdW-DF2": [0.0, 0.0, -0.3], "r²SCAN+rVV10": [0.0, 0.0, 0.0], "optB88-vdW": [0.0, -0.1, -0.4], "RPBE": [-14.7, -13.2, -12.1], "range": [14.7, 13.2, 12.1], "range_without_RPBE": [0.0, 0.1, 0.4]}}}, "in_rev-vdW-DF2": {"apart": {"CH3CH(CH3)NCCH2*": "C to 1 Al; C to 1 Al and 1 Ni; N to 1 Al and 1 Ni", "CH3CH(CH3)N*": "N to 2 Al and 1 Ni", "CH2C*": "C to 2 Al and 2 Ni; C to 1 Ni"}, "along_the_path": {"before": {"eV_against_the_top_on_the_structures_mesh": -0.77, "parting_C4–N5_Å": 1.42, "bonded": "C to 1 Ni; C to 1 Al and 2 Ni; N to 1 Al and 1 Ni"}, "top": {"eV_against_the_top_on_the_structures_mesh": 0.0, "parting_C4–N5_Å": 1.92, "bonded": "C to 1 Ni; C to 1 Al and 2 Ni; N to 2 Al and 1 Ni"}, "after": {"eV_against_the_top_on_the_structures_mesh": -0.88, "parting_C4–N5_Å": 2.8, "bonded": "C to 1 Ni; C to 1 Al and 2 Ni; N to 2 Al and 1 Ni"}}, "at_the_top": {"bonds_to_the_slab_Å": {"C1–Ni(s)": [2.08], "C4–Ni(s)": [1.92, 2.02], "C4–Al(s)": [2.11], "N5–Al(s)": [1.91, 2.31], "N5–Ni(s)": [1.96]}, "own_bonds_Å": {"C1–C4": 1.4, "N5–C6": 1.48, "C6–C8": 1.53, "C6–C12": 1.52}, "bader_charge_e": -1.77, "bader_charges_e": {"C1": -0.11, "C4": -0.72, "N5": -1.36, "C6": 0.34, "C8": 0.01, "C12": 0.01}, "work_function_eV": {"clean": 4.89, "with_it": 4.07}, "d_band_centre_of_the_bonded_atoms_when_clean_eV": -1.53, "largest_move_of_a_slab_atom_Å": 0.32, "wavenumbers_cm-1": "450i 57 92 113 190 213 245 257 281 302 325 405 417 451 499 593 680 831 872 902 925 936 973 1090 1114 1145 1271 1290 1305 1346 1365 1416 1423 1431 1434 1442 2894 2917 2922 2975 2984 2993 3002 3012 3048", "structure_Å": "C1 0.00 0.00 1.95; H2 0.40 -0.92 2.38; H3 -0.83 0.43 2.53; C4 0.80 0.78 1.10; N5 0.16 2.57 1.31; C6 0.26 2.91 2.75; H7 -0.17 2.06 3.31; C8 -0.60 4.13 3.08; H9 -1.63 4.02 2.71; H10 -0.63 4.27 4.17; H11 -0.18 5.05 2.64; C12 1.70 3.10 3.20; H13 1.72 3.31 4.28; H14 2.17 3.94 2.67; H15 2.30 2.20 3.01; Ni(s) -0.43 -0.32 -0.07; Al(s) 2.28 -0.26 0.01; Ni(s) 1.59 2.17 0.03; Al(s) 0.52 4.43 -0.02; Al(s) -1.23 2.20 0.04"}}, "notes": ["No barrier was sought between the gas and its adsorbed state."], "run_times": ["a search for a fragment's poses with the learned potential PET-MAD (79 atoms): 499 s on 16 vCPUs (AMD EPYC).", "a search for a step's saddles with the learned potential PET-MAD (79 atoms): 608 s on 16 vCPUs (Intel Xeon).", "rev-vdW-DF2 search for a saddle and its ends in our DFT code, with the learned potential PET-MAD choosing the steps, 2 runs (79 atoms): 290 to 1,089 s each on 16 vCPUs (AMD EPYC, Intel Xeon).", "rev-vdW-DF2 relaxation of a slab in our DFT code (64 atoms): 23 s on 16 vCPUs (AMD EPYC).", "rev-vdW-DF2 single point on a slab in our DFT code, with a search for lower electronic states, 3 runs (64 to 79 atoms): 12 to 212 s each on 16 vCPUs (AMD EPYC).", "r²SCAN+rVV10 single point on a slab in our DFT code, with a search for lower electronic states, 2 runs (64 to 79 atoms): 68 to 143 s each on 16 vCPUs (AMD EPYC, Intel Xeon).", "optB88-vdW single point on a slab in our DFT code, with a search for lower electronic states, 2 runs (64 to 79 atoms): 25 to 31 s each on 16 vCPUs (AMD EPYC).", "RPBE single point on a slab in our DFT code, with a search for lower electronic states, 2 runs (64 to 79 atoms): 17 to 38 s each on 16 vCPUs (AMD EPYC, Intel Xeon).", "searches for saddles and their ends with a learned potential, and not DFT (79 atoms): 12 s on one shared H100.", "rev-vdW-DF2 force constants of an adsorbate by finite differences in our DFT code, 3 runs (79 atoms): 323 to 729 s each on 16 vCPUs (AMD EPYC, Intel Xeon)."]}